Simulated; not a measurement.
{"formula": "CoSbS2", "space_group": "R-3m", "property": "Mössbauer parameters", "of": {"nucleus": "121Sb"}, "method": {"name": "r²SCAN", "program": "dft", "known_error": "In our tests its isomer shifts missed 16 measured ones by 0.5 mm/s on average, and its quadrupole couplings missed 83 measured ones of various elements, three of them Sb's, by 10% in the median."}, "notes": ["The parameters are for atoms at rest. Velocities are for the γ ray of 37.13 keV. The coupling is eQVzz, for the ground level's tabulated quadrupole moment Q of −543 mb (Stone, IAEA, INDC(NDS)-0833, 2021).", "The isomer shift is against InSb, from the density at the nucleus by a straight line that is fitted to the measured shifts of 16 sites. In our tests that line put InSb itself at +0.47 mm/s, and not at zero. How well it ranks similar crystals hasn't been tested.", "Spin–orbit coupling is left out, which can move the gradients at and beside Sb. In our tests it moved some heavy elements' by next to nothing, and Bi's in Bi₂Se₃ by over half."], "values": {"sites": {"Sb": {"isomer_shift_mm_per_s": -5.13, "quadrupole_coupling_mm_per_s": -10.13, "Vzz_1e21_V_per_m2": 23.1, "asymmetry": 0, "Vzz_axis": "along c (towards a neighbouring S)"}}}, "structure": {"cell": {"a": 3.364, "c": 23.197}, "sites": [["Co", "3a", 0, 0, 0], ["Sb", "3b", 0, 0, 0.5], ["S", "6c", 0, 0, 0.3825]], "relaxed_in": "r²SCAN", "starting_structure": "a calculated one from the Alexandria database"}, "ground_state": {"method": "r²SCAN", "program": "dft", "energy_above_hull_meV_per_atom": 56, "magnetic_order": "none"}, "notes_on_the_results": {"notes": ["By Löwdin's projections, Sb's valence shell holds 1.88 s and 2.84 p electrons, of which the p orbital along the axis of Vzz holds 0.76 electrons, and the two across it 1.04 each on average. These counts move charge from anions to cations, so they compare only between sites with like neighbours, and to about 0.03 electron. In our tests such counts followed large changes of a gradient, but not always those of about 10%. In a few test crystals an s electron was worth about −19 mm/s of shift, and a p electron +1."]}, "run_times": {"this_property": ["r²SCAN single point with electric field gradients (4 atoms, 15,125 k-points): 18 s on 16 vCPUs (AMD EPYC).", "r²SCAN single point with electric field gradients (4 atoms, 5,776 k-points): 43 s on 4 vCPUs (AMD EPYC).", "r²SCAN single point (4 atoms, 3,200 k-points): 16 s on 4 vCPUs (AMD EPYC).", "Together these used 8.7 vCPU-minutes."]}}